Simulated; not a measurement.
{"formula": "CuIn2PS2", "space_group": "I-4m2", "property": "refractive index and optical absorption", "method": {"name": "r²SCAN by independent particles, moved to HSE06's gap, without excitons, local fields, phonons or spin–orbit coupling", "program": "dft", "known_error": "In our tests on 54 crystals with direct gaps over 1.2 eV, it missed the refractive index measured below the gap by 3% on average, while Abbe numbers were about a quarter too high, and absorption near the edge was often only half the measured."}, "notes": ["The onsets share the error of HSE06's gap. In our tests on 80 compounds of Cu or Ag, HSE06 missed the measured gap by 0.35 eV on average, and was usually too narrow.", "The remaining notes are on the crystal's structure and ground state.", "r²SCAN puts Cu's and Ag's filled d levels too high, so such a compound's gap is typically 0.6 to 1.1 eV too narrow, and can close."], "caution": "Some of these results are doubtful; see the notes after them.", "values": {"refractive_index_at_long_wavelengths": 2.86, "electronic_permittivity": 8.16, "refractive_index_at_589_nm": 3.0, "refractive_index_at_589_nm_by_polarisation": {"across c": 2.98, "along c": 3.03}, "birefringence_at_long_wavelengths": 0.11, "birefringence_at_589_nm": 0.047, "abbe_number": null, "onset_of_direct_absorption_at_1_per_μm_eV": 1.01, "onset_above_band_gap_eV": 0.03, "onset_of_direct_absorption_at_10_per_μm_eV": 2.28, "direct_absorption_at_589_nm_per_μm": 6.5, "efficiency_of_an_ideal_solar_cell_0.5_μm_thick_by_direct_absorption_percent": 30.2}, "structure": {"cell": {"a": 4.04, "c": 16.703}, "sites": [["Cu", "2a", 0, 0, 0], ["In", "4e", 0, 0, 0.3409], ["P", "2c", 0, 0.5, 0.25], ["S", "4f", 0, 0.5, 0.5699]], "relaxed_in": "r²SCAN", "starting_structure": "a calculated one, made by putting other elements into a structure from the Materials Project or the Crystallography Open Database and relaxing it with the learned potential PET-OMat"}, "ground_state": {"method": "r²SCAN", "program": "dft", "energy_above_hull_meV_per_atom": 16, "magnetic_order": "none"}, "notes_on_the_results": {"notes": ["Every transition is moved up by 0.76 eV, which makes the least direct gap 0.98 eV, as in HSE06. That is also its band gap.", "The transition across r²SCAN's least direct gap, at Γ, is allowed: its Kane energy 2|p|²/m is 1.4 eV, as a mean over polarisations (0.00 across c and 4.1 along c). Another strong transition lies only 0.06 eV higher, and isn't counted.", "The polarisations' onsets lie close together: their spread, from where one reaches 1 per μm to where all do, is 0.07 eV.", "Up to 8 eV, the mean ε₂, smoothed, has peaks of 3.6 at 2.5 eV, 9.3 at 4.9 eV and 13 at 6.4 eV.", "Light of 589 nm lies above the direct gap, so the index there is the real part of a complex one, which we haven't tested and which can change fast with the wavelength. The mean index doesn't rise from 656 nm to 486, where it is 2.93 and 2.88, so it has no Abbe number.", "Sunlight (AM1.5G) offers 49.5 mA/cm² above the band gap of 0.98 eV, of which a film 500 nm thick on a mirror, with no reflection at its front, absorbs 47.7. With only the radiative loss of a perfect absorber with that gap, a film's efficiency would be 30.2%. That is as uncertain as the absorption near the edge.", "The shift exceeds the gap that it corrects, so the strength of the absorption near the edge is uncertain."]}, "run_times": {"this_property": ["HSE06 single point with band energies, 2 runs (6 atoms, 147 k-points): 27 s (bands at 1 k-point) and 55 s (bands at 3 k-points) on 16 vCPUs (AMD EPYC).", "HSE06 single point (6 atoms, 147 k-points): 17 s on 16 vCPUs (AMD EPYC).", "r²SCAN single point with independent-particle optics, 2 runs (6 atoms, 243 k-points): 6 s (1 k-point for the optics, 9 empty bands) and 2.1 min (27 empty bands) on 4 vCPUs (AMD EPYC).", "Together these used 35 vCPU-minutes."]}}